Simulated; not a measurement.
{"formula": "Ni2P", "space_group": "P-62m", "property": "dilute substitutional solute", "of": {"solute": "Ca"}, "method": {"name": "r²SCAN supercell, relaxed in a fixed cell and corrected for its strain", "program": "dft", "known_error": "In pure non-magnetic metals, plain r²SCAN missed 22 measured heats of solution by 0.13 eV on average and up to 0.5, 32 changes of volume by 0.6 Å³ and up to 3.8, with transition metals' the worst, and 18 bindings with a vacancy by 0.07 eV and up to 0.2, and all three heats at saturation were 0.3 to 0.7 eV too high; no compound was checked."}, "notes": ["One atom of Ca took the place of one of Ni or P in a supercell of 81 atoms that repeats every 10.1 Å, and the atoms were relaxed in the fixed cell. Each of four unlike sites was calculated.", "An element's sites are numbered in the order in which the structure lists them.", "The remaining notes are on the crystal's structure and ground state.", "A real form can lie above another if it is made at high pressure or temperature. DFT can also misrank two forms, as r²SCAN puts rutile above anatase, and hcp Co above bcc."], "structure": {"cell": {"a": 5.809, "c": 3.353}, "sites": [["Ni", "3f", 0.4009, 0, 0], ["Ni", "3g", 0.7412, 0, 0.5], ["P", "1a", 0, 0, 0], ["P", "2d", "1/3", "2/3", 0.5]], "relaxed_in": "r²SCAN", "starting_structure": "a measured one from the Crystallography Open Database"}, "values": {"heat_of_solution_from_its_element_eV": null, "heat_of_solution_at_saturation_eV": null, "change_of_volume_Å3_per_solute_atom": null}, "ground_state": {"method": "r²SCAN", "program": "dft", "energy_above_hull_meV_per_atom": 33, "magnetic_order": "none"}, "notes_on_the_results": {"notes": ["With the Ca on P1, a check fails. Of the 36 atoms over 5.1 Å away, it moves 1 by more than the 0.5 Å that is allowed. The largest such move is Ni's 1.72 Å, so the supercell may be too small for it, or the crystal unstable. So the numbers below are only as calculated, and none counts as a value.", "Its heat of solution on Ni1 is −0.18 eV, counted from fcc Ca (space group Fm-3m), so dissolving it gives off heat. That is for the growth of the host that favours the solute most, with a chemical potential, counted from the element at 0 K, of −0.44 eV for Ni, in equilibrium with solid Ni₁₁P₈ (structure by analogy) and solid Ni₁₂P₅ from the Materials Project. The heat would be 0.61 eV on Ni2, 0.70 eV on P1 and 0.98 eV on P2, in the growth that favours each. At saturation the heat on Ni1 is 2.76 eV, with chemical potentials, counted from the elements at 0 K, of −2.95 eV for Ca and −0.44 eV for Ni, in equilibrium with solid Ni₁₁P₈ (structure by analogy), solid Ni₁₂P₅ from the Materials Project and solid CaNi₅P₃ (structure by analogy). That heat depends on how stable solid Ni₁₁P₈ and solid CaNi₅P₃ really are, for which only a predicted structure was used. The higher the heat at saturation, the less dissolves.", "With the Ca on Ni1, relaxing moves the nearest atoms: 5 P by 0.19 Å outwards on average; 6 Ni by 0.07 to 0.17 Å outwards. The Ca ends 0.16 Å off the site, and as nearest neighbours has 5 P at 2.61 to 2.64 Å and 10 Ni at 2.66 to 3.09 Å. By the cell's stress and the host's bulk modulus, each atom of Ca would swell the crystal by 13.1 Å³, or 120% of a mean atom's volume. For the fixed cell's strain, 0.08 eV has been taken off its energy there. For a large misfit, larger cells changed the heats by up to 0.2 eV in our three tests, and may change them by more. This state has no moments, and no run started with one on the solute.", "On Ni2 the Ca would change the volume by +19.4 Å³, ends 0.79 Å off the site, and has 5 P at 2.64 to 2.72 Å and 8 Ni at 2.66 to 3.16 Å. On P2 it would change the volume by +16.9 Å³, ends 0.75 Å off the site, and has 6 Ni at 2.57 to 2.66 Å and 1 P at 2.79 Å.", "No site between the atoms was calculated. Each cell was relaxed again after the Ca had been pushed 0.3 Å off its place, so that no symmetry could hold it. That lowered the cell's energy by 1.52 eV for the lone Ca on Ni2, 1.88 eV for the lone Ca on P1 and 0.10 eV for the lone Ca on P2, and the results above are for those forms. A lower form may still have been missed. Zero-point motion and the entropy of vibrations are left out.", "The remaining notes are on the crystal's structure and ground state.", "The crystal lies 33 meV per atom above another structure of this formula, one from Alexandria in space group Fm-3m."]}, "run_times": {"this_property": ["Choice of a supercell: 2 s on 16 vCPUs (AMD EPYC).", "r²SCAN single point, 3 runs (9 atoms, 1,944 k-points): 27 to 33 s each on 4 vCPUs (AMD EPYC), summing to 88 s.", "r²SCAN single point, 14 runs (81 atoms): from 76 s (3×3×3 k-mesh, spin-polarised) to 9.1 min (6×6×6 k-mesh) on 16 vCPUs, summing to 52 min.", "r²SCAN relaxation in a fixed cell, 15 runs (81 atoms, 3×3×3 k-mesh): from 47 s (5 steps) to 8.2 min (17 steps) on 16 vCPUs, summing to 37 min.", "Together these used 24 vCPU-hours.", "Its runs, timed or not, include those on the perfect crystal, but not any shared ones behind its elements' energies and its competing phases."]}}